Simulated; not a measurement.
{"formula": "V4AlC2P", "space_group": "P-6m2", "property": "orbital make-up of the electronic states", "method": {"name": "r²SCAN, with Löwdin's projections of the states", "program": "our DFT code", "known_error": "In our tests on 61 crystals, our DFT code and VASP agreed within 0.05 eV on a centre and 1 point on a share nine times in ten, but another choice of orbitals often changes a share by 10 to 60% of itself, and typically moves a centre by 0.1 eV, or by 0.3 for an early metal's d and 0.7 for a metal's p."}, "notes": ["Our DFT code projects the states on free atoms' orbitals, made orthogonal by Löwdin's method, and our own script averages over energy, so counts and shares are approximate.", "A shell's centre is the mean energy of the middle 80% of its filled states, over all its element's atoms, and its marks are the means around their 10% and 90% points. Its count includes its share of the bonds, so a formally empty shell has one too.", "Energies are from the Fermi level, and states are counted down to −17 eV. A shell may have gaps between its marks, so its centre is a mean and needn't be a level. Weight in a distant band can pull a mark far out, and the centre too.", "Densities of states are of both spins, and are converged to about 5%, except beside narrow peaks and in dips. Those at the Fermi level are averaged over about 0.1 eV, so beside a steep edge they take in its tail.", "The rest of the states lies in shells that aren't named, such as most elements' outer s, or in no orbital, as between the atoms. Most metals' empty p shells aren't projected on, so their neighbours' counts and shares take in part of that weight."], "structure": {"cell": {"a": 2.975, "c": 11.959}, "sites": [["V", "2g", 0, 0, 0.3617], ["V", "2h", "1/3", "2/3", 0.1785], ["Al", "1a", 0, 0, 0], ["C", "2i", "2/3", "1/3", 0.2657], ["P", "1d", "1/3", "2/3", 0.5]], "relaxed_in": "r²SCAN", "starting_structure": "a calculated one from the Open Quantum Materials Database"}, "values": {"filled_shells": {"V 3d": {"electrons_per_atom": 3.9, "centre_eV": -2.91, "lower_mark_eV": -7.0, "upper_mark_eV": -0.5}, "Al 3p": {"electrons_per_atom": 2.3, "centre_eV": -3.37, "lower_mark_eV": -7.2, "upper_mark_eV": -1.5}, "C 2p": {"electrons_per_atom": 3.3, "centre_eV": -4.68, "lower_mark_eV": -6.3, "upper_mark_eV": -3.5}, "P 3p": {"electrons_per_atom": 3.6, "centre_eV": -4.7, "lower_mark_eV": -7.7, "upper_mark_eV": -1.8}}, "states_at_the_fermi_level_per_eV_per_atom": 0.41, "mean_states_per_eV_per_atom_in_ranges_from_the_fermi_level": {"−1.5 to 0 eV": 0.45, "−0.3 to 0 eV": 0.37, "0 to 0.3 eV": 0.56, "0 to 1.5 eV": 0.88}, "shares_at_the_fermi_level_percent": {"V 3d": 92, "Al 3p": 2, "C 2p": 1, "P 3p": 1, "the rest": 2}, "states_at_the_fermi_level_per_eV_per_atom_of_its_element": {"V 3d": 0.77, "Al 3p": 0.079, "C 2p": 0.025, "P 3p": 0.041}}, "ground_state": {"method": "r²SCAN", "program": "our DFT code", "energy_above_hull_meV_per_atom": 26, "magnetic_order": "none"}, "notes_on_the_results": {"notes": ["Within 1.5 eV of the Fermi level the density of states, per eV and atom and averaged over about 0.1 eV, is highest (1.55) at +1.35 eV. Within 1.5 eV of the Fermi level it is lowest (0.29) at −0.75 eV."]}, "run_times": {"this_property": ["Our DFT code, r²SCAN single point with density of states (8 atoms, 588 k-points, 3,750-point k-mesh for the density of states): 38 s on 4 vCPUs (AMD EPYC)."]}}